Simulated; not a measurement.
{"formula": "Sr4IrO6", "space_group": "R-3c", "property": "band gap", "method": {"name": "HSE06, without phonons or spin–orbit coupling", "program": "The DFT code (and the DFT code for the ground state's spin–orbit coupling)", "known_error": "In our one test on a magnet of a 4d or 5d metal HSE06's gap was about 2 eV wider than the measured one, and in 44 magnetic insulators of 3d metals it missed by 0.7 eV on average."}, "notes": ["The least direct gap is taken within one spin.", "HSE06's band edges were sought on its k-mesh, at points where the ground state's bands lie at or near their edges, and where its own levels pointed to a narrower gap. So a place that symmetry doesn't fix is usually taken from those bands, and is only rough.", "HSE06 with spin–orbit coupling isn't set up here for magnets.", "Spin–orbit coupling, which is left out, may change this gap.", "An atomic sphere holds only a third to three quarters of a 4d or 5d ion's spin.", "Coordinates of k are in the reciprocal axes of the conventional cell.", "The remaining notes are on the crystal's structure and ground state.", "The ground state's two gaps alone don't show whether spin–orbit coupling has inverted the bands.", "The magnetic orders were compared without spin–orbit coupling, which is strong on Ir, and can change which is lowest.", "r²SCAN can choose the wrong magnetic order, or give one to a crystal that really has none."], "caution": "Some of these results are doubtful; see the notes after them.", "structure": {"cell": {"a": 9.759, "c": 11.85}, "sites": [["Sr", "6a", 0, 0, 0.25], ["Sr", "18e", 0.3659, 0, 0.25], ["Ir", "6b", 0, 0, 0], ["O", "36f", 0.0269, 0.1846, 0.4008]], "relaxed_in": "r²SCAN", "starting_structure": "a measured one from the Crystallography Open Database"}, "values": {"band_gap_eV": 1.41, "gap_type": "indirect", "valence_top_at": "Γ", "conduction_bottom_at": "near k = (0.4, 0, 0.6)", "least_direct_gap_eV": 1.45, "least_direct_gap_at": "Γ", "band_gap_with_spin_orbit_eV": null, "sizes_of_the_largest_moments_within_atomic_spheres_μB": {"Ir": 0.52}}, "ground_state": {"method": "r²SCAN", "program": "The DFT code, and the DFT code for spin–orbit coupling, in r²SCAN's locally collinear form", "energy_above_hull_meV_per_atom": 0, "band_gap_eV": 0.15, "band_gap_with_spin_orbit_eV": 0.38, "magnetic_order": "ferromagnetic", "kind_of_order_is_decided_in_this_method": false}, "notes_on_the_results": {"notes": ["Both edges belong to the minority spin.", "HSE06 can hold up moments and open a false gap in a compound of a 4d or 5d metal that is really a metal, as many ruthenates and molybdates are.", "The remaining notes are on the crystal's structure and ground state.", "The magnetic order is undecided, since the lowest states are too close to rank with confidence.", "A distortion to a lower symmetry strains the crystal by up to 0.9% and shifts atoms by up to 0.04 Å, which is averaged out in the structure that is given.", "Spin–orbit coupling takes the ground state's largest spin moment from 0.47 to 0.12 μB.", "The two runs' gaps are 0.38 eV with the coupling and 0.17 eV without it. The gap with the coupling is given as it stands, so its difference from the ground state's own gap includes the change of PAW data. With the coupling, single spins ended up to 76° from their starting order and axis, so its changes include that.", "With spin–orbit coupling, Ir's spin density can point many ways within each atom, and r²SCAN has no unique form for that. The run with it takes the locally collinear form, which follows the spin's direction at each point. The gap and Ir's spin can depend strongly on that choice, and on the code. The projected form, which is the DFT code's default and takes only the spin along one axis, tends to give narrower gaps, and the multicollinear form wider ones. None is known to be the most accurate."]}, "run_times": {"this_property": ["HSE06 single point with band energies, 2 runs (22 atoms, 3×3×3 k-mesh, spin-polarised): 5.3 min (bands at 4 k-points) and 6.2 min (bands at 5 k-points) on 16 vCPUs (Intel Xeon)."]}}